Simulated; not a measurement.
{"formula": "Cu2ZnSiTe2Se2", "space_group": "Fmm2", "property": "second-order optical susceptibility", "method": {"name": "r²SCAN perturbation theory to third order, for the electrons at low frequency with the ions held", "program": "The DFT code, with our own scripts for the figures over directions", "known_error": "The error of these figures isn't known, since our tests against measurement counted no such run."}, "notes": ["The response has local fields but no excitons, and keeps r²SCAN's own gap, which is about 0.4 eV on its k-mesh, though a mesh can miss the band edges.", "Copper's filled 3d levels lie too high in r²SCAN, which often makes the gap far too narrow, so the electrons' response may be several times too large.", "The values leave out spin–orbit coupling.", "The remaining notes are on the crystal's structure and ground state.", "r²SCAN puts Cu's and Ag's filled d levels too high, so such a compound's gap is typically 0.6 to 1.1 eV too narrow, and can close."], "caution": "Some of these results are doubtful; see the notes after them.", "values": {"powder_d_pm_per_V": null, "largest_d_with_pump_and_harmonic_polarised_alike_pm_per_V": null}, "structure": {"cell": {"a": 8.094, "b": 8.215, "c": 11.456}, "sites": [["Cu", "8b", 0.25, 0.25, 0], ["Zn", "4a", 0, 0, 0.2297], ["Si", "4a", 0, 0, 0.7298], ["Te", "8c", 0, 0.2421, 0.8653], ["Se", "8d", 0.2351, 0, 0.6103]], "relaxed_in": "r²SCAN", "starting_structure": "a calculated one from the Open Quantum Materials Database"}, "ground_state": {"method": "r²SCAN", "program": "dft", "energy_above_hull_meV_per_atom": 48, "magnetic_order": "none"}, "notes_on_the_results": {"notes": ["This run failed a check, so its figures are only in these notes, as calculated, and aren't given as values. In r²SCAN the least direct gap is only 0.45 eV, under our limit of 0.7 eV, below which a response of third order depends strongly on the gap, and may not be converged.", "d = χ⁽²⁾/2 in pm/V, with x, y and z along a, b and c: d₃₂ = +159, d₃₃ = +75.2, d₃₁ = −11.6, and symmetry gives the rest.", "Kurtz and Perry's root mean square over orientations, as for a powder, is 113 pm/V. With the pump and its harmonic polarised alike, d reaches 200 pm/V, at θ = 51° from z and φ = 90° from x.", "The electrons' refractive index at low frequency is 3.092 for light polarised along a, 3.157 along b and 3.208 along c. Miller's ratio, the powder's d over the cube of the mean susceptibility of 8.94, is 0.158 pm/V. The run bounds its own numerical error at 0.44 pm/V in an entry of d."]}, "run_times": {"this_property": ["r²SCAN DFPT Raman tensors and χ⁽²⁾ with their ground state (8 atoms, 4×4×4 k-mesh, 9×9×9 k-mesh for the density and further k-points of its own for the field's response): 12 min on 16 vCPUs (AMD EPYC)."]}}